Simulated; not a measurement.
{"material": "amorphous SiO₂/largely crystalline HfO₂ with an oxide layer of 75% Be and 25% Sc", "family": "dipole layers between amorphous silica and largely crystalline hafnia", "design": {"dopant": "Sc", "codopant": "Be", "share": 75}, "added_cations_1e14_per_cm2": {"Be": 5.44, "Sc": 1.81}, "method": "Learned potentials made this structure. NEP89 quenched the two films, and PET-MAD relaxed them, and then, with every mass set to 25 u, melted the middle of the stack at 5000 K, held it at 3200 K for 4.5 ps, cooled it to 1400 K in 9 ps and then to 100 K, and relaxed it. r²SCAN at 500 eV (PAW, Γ point, dipole correction) then relaxed it for up to 12 steps, towards 0.12 eV/Å. Atoms tagged 0 stayed where the potentials put them, and those tagged 2 moved as one body. The undoped stacks' and crystalline oxides' values were calculated beforehand in the DFT code, with the same PAW files. A threshold shift is the vacuum step of a blank, which is the same stack with a layer of HfO₂, less this stack's.", "check_against_measurements": "This method missed its check: for six elements, differences between mean shifts were 0.32 V off, where 0.25 was allowed and predicting no change gives 0.44. That supports a large change's direction, and not its size. The other quantities are unchecked. No measured shift was compared for Be. Measured with Sc alone, in other stacks: −0.05 V for a whole film of its oxide, with fixed charge taken out (Adachi et al., ECS Transactions 11(4), 157, 2007).", "limits": "There is no silicon channel, gate metal or fixed charge, and the layer was put at the interface by hand. The potentials have no explicit long-range electrostatics. PET-MAD's energies favour large dipoles more than r²SCAN's do, so it probably exaggerates differences between layers. The slab's free faces can set its gap. The melt's height is fixed by an assumed volume for each oxide, which the added thickness mostly repeats.", "note": "This is one small glass. Its step scatters from glass to glass by 0.6 to 1.2 V, depending on the layer, so only the mean of many is a prediction. A state's shares are as the DFT code divides it among the atoms, and another division would give other shares.", "zero_of_the_shifts": "The blank only adds HfO₂ to HfO₂, which should shift nothing, yet its vacuum step lies 0.26 ± 0.05 V from that of the stack with no layer, for an unknown cause. So the zero of these shifts is unsure by about that much, and those from the blank were mostly more negative than the measured ones.", "threshold_shift_of_all_cells_V": {"mean": 0.051, "standard_error": 0.065, "cells": 128, "mean_from_the_stack_with_no_layer": 0.316}, "r2SCAN": {"vacuum_step_hafnia_less_silica_eV": -1.917, "slab_gap_eV": 4.026, "highest_filled_state_shares": {"O": 0.93, "Si": 0.04, "Hf": 0.0, "Be": 0.02, "Sc": 0.01}, "lowest_empty_state_shares": {"O": 0.39, "Si": 0.0, "Hf": 0.61, "Be": 0.0, "Sc": 0.0}, "threshold_shift_V": 0.64, "largest_force_left_eV_per_angstrom": 0.104, "dopants": {"Be": {"effective_coordination_number": 3.08, "oxygen_bond_angstrom": 1.567, "share_of_its_oxygens_on_Si": 0.5, "share_of_its_oxygens_on_Hf": 0.56}, "Sc": {"effective_coordination_number": 4.4, "oxygen_bond_angstrom": 2.044, "share_of_its_oxygens_on_Si": 0.6, "share_of_its_oxygens_on_Hf": 0.6}}, "Si_O_Si_bridges": 40, "oxygens_on_one_Si": 16, "O_O_bonds": 0}, "structure_from_the_learned_potentials": {"cell_angstrom": [10.5, 10.5, 28.0], "elements": "O O O O O O Si O Si Si Si O O O O O Si Si Si O O O O O O Si Si Si O O O Si O O O O Si O O O O Si O O O O Si Si O O Si Si O O Si O O O O O Si Si Si Si O O O Si O O O Si O O Hf O O Hf Hf Hf O O O Hf O O O O Hf O O O Hf O O Hf O O O O Hf O Hf O O Hf O O O O O O Hf Hf Hf O Hf Hf O O O Hf Hf O Hf O O O Hf O Hf O O O O O O O O Hf Hf O O Hf Be Sc Be O Be O Be O Be O O O O Sc O Be O", "tags": "01000110010010111010110110011101111010000110111101110000110000011010101022221112112112212212212122211122122221112211111112221112121121212122221111111111111111111", "positions_angstrom": [[2.609, 7.785, 8.318], [3.02, 5.808, 12.167], [5.663, 5.964, 8.535], [4.306, 8.141, 6.37], [8.296, 1.01, 6.206], [8.673, 6.915, 12.092], [9.204, 0.56, 12.141], [8.242, 5.737, 7.53], [5.286, 4.387, 8.469], [8.894, 3.28, 11.509], [10.488, 8.053, 6.484], [6.395, 3.799, 7.459], [5.381, 2.342, 12.248], [2.153, 3.563, 5.75], [7.926, 4.573, 11.323], [1.308, 9.704, 9.469], [0.712, 7.083, 13.842], [8.825, 5.439, 6.044], [1.293, 8.133, 9.154], [3.838, 4.085, 7.807], [4.571, 1.341, 9.913], [0.521, 6.044, 12.588], [0.274, 1.742, 6.04], [8.224, 1.856, 11.888], [3.196, 3.139, 11.264], [6.728, 1.001, 6.537], [0.624, 3.317, 6.284], [4.599, 1.284, 13.203], [7.619, 6.918, 9.835], [9.843, 0.135, 10.744], [6.477, 1.127, 8.165], [5.617, 0.291, 9.326], [9.966, 3.529, 12.687], [5.425, 3.779, 9.946], [3.259, 0.689, 12.575], [6.797, 8.0, 7.554], [0.037, 4.212, 9.337], [1.538, 8.068, 5.966], [9.853, 0.628, 8.234], [2.889, 5.972, 6.295], [6.051, 10.086, 6.113], [1.63, 5.887, 11.393], [9.579, 3.094, 10.017], [4.785, 4.361, 5.39], [6.278, 10.075, 10.703], [1.3, 1.781, 9.823], [4.631, 2.68, 10.834], [0.354, 0.525, 9.543], [9.567, 6.902, 5.746], [9.758, 5.593, 9.738], [6.587, 9.678, 12.261], [8.548, 6.012, 10.795], [9.976, 4.324, 5.714], [4.895, 9.647, 8.434], [7.15, 6.618, 8.347], [6.222, 2.207, 5.553], [1.348, 4.486, 10.362], [1.388, 7.181, 10.446], [7.487, 4.775, 5.281], [0.604, 3.731, 7.838], [3.409, 4.463, 6.273], [5.507, 8.925, 7.116], [6.265, 3.812, 5.839], [5.54, 4.16, 18.699], [5.363, 5.03, 17.135], [0.049, 7.833, 8.136], [10.419, 0.858, 13.195], [2.859, 7.511, 6.734], [3.225, 2.181, 17.626], [9.984, 9.557, 6.135], [8.166, 9.886, 12.597], [9.77, 0.587, 6.627], [8.884, 3.64, 20.705], [1.891, 8.891, 20.712], [7.134, 10.305, 21.191], [3.634, 1.245, 22.719], [0.45, 4.89, 19.048], [0.249, 2.753, 14.341], [2.002, 8.845, 18.609], [5.386, 2.392, 22.293], [4.688, 7.134, 15.734], [3.548, 9.73, 14.775], [3.639, 8.936, 22.67], [5.37, 8.908, 14.98], [7.48, 8.531, 15.201], [1.887, 6.169, 20.903], [7.137, 6.496, 22.715], [7.044, 10.098, 19.146], [7.136, 5.055, 21.189], [1.886, 3.641, 20.708], [5.144, 10.033, 16.726], [5.389, 3.638, 20.706], [3.635, 10.304, 21.194], [6.841, 7.867, 17.988], [8.886, 8.889, 20.709], [0.041, 0.766, 16.896], [0.137, 6.495, 22.717], [5.384, 0.918, 20.905], [7.136, 1.246, 22.715], [1.23, 8.518, 13.399], [7.396, 6.046, 17.29], [2.14, 3.642, 14.363], [8.885, 2.392, 22.29], [3.637, 3.687, 22.664], [1.588, 7.153, 17.528], [1.888, 7.64, 22.295], [1.886, 0.919, 20.904], [0.135, 1.247, 22.717], [3.638, 6.494, 22.715], [2.128, 4.714, 16.94], [3.896, 7.626, 18.513], [3.897, 4.642, 19.001], [0.136, 10.306, 21.193], [3.636, 5.055, 21.189], [8.704, 9.173, 18.408], [6.989, 5.825, 15.277], [3.517, 6.241, 17.185], [1.998, 3.395, 18.57], [0.349, 2.325, 18.271], [6.499, 2.841, 18.416], [1.887, 10.143, 17.128], [5.387, 7.641, 22.291], [1.886, 2.392, 22.293], [0.135, 8.937, 22.668], [5.362, 9.136, 18.579], [3.606, 10.093, 19.112], [8.749, 4.457, 17.492], [8.886, 0.916, 20.902], [0.062, 5.645, 17.279], [5.384, 8.889, 20.706], [3.382, 0.728, 16.271], [4.287, 2.007, 14.676], [5.387, 6.167, 20.9], [8.78, 0.894, 18.033], [7.134, 8.938, 22.665], [9.584, 2.004, 15.718], [7.136, 3.689, 22.667], [1.973, 6.281, 14.685], [0.133, 3.688, 22.664], [0.136, 5.056, 21.19], [8.887, 7.641, 22.294], [8.887, 6.168, 20.903], [0.127, 9.704, 19.03], [8.544, 2.775, 18.583], [3.659, 3.468, 14.512], [1.828, 10.334, 13.594], [9.016, 8.529, 15.5], [5.751, 0.094, 13.42], [3.163, 5.64, 13.668], [0.085, 4.588, 15.513], [1.617, 4.797, 15.284], [6.145, 8.248, 12.963], [1.972, 2.93, 10.504], [4.306, 4.884, 14.52], [9.175, 7.086, 17.642], [9.57, 9.484, 16.542], [6.781, 5.202, 19.114], [7.784, 7.061, 13.783], [1.538, 1.171, 15.246], [5.429, 5.579, 15.36], [9.786, 7.335, 14.702]]}, "structure_after_r2SCAN": {"cell_angstrom": [10.5, 10.5, 28.0], "elements": "O O O O O O Si O Si Si Si O O O O O Si Si Si O O O O O O Si Si Si O O O Si O O O O Si O O O O Si O O O O Si Si O O Si Si O O Si O O O O O Si Si Si Si O O O Si O O O Si O O Hf O O Hf Hf Hf O O O Hf O O O O Hf O O O Hf O O Hf O O O O Hf O Hf O O Hf O O O O O O Hf Hf Hf O Hf Hf O O O Hf Hf O Hf O O O Hf O Hf O O O O O O O O Hf Hf O O Hf Be Sc Be O Be O Be O Be O O O O Sc O Be O", "tags": "01000110010010111010110110011101111010000110111101110000110000011010101022221112112112212212212122211122122221112211111112221112121121212122221111111111111111111", "positions_angstrom": [[2.609, 7.785, 8.318], [3.114, 5.816, 11.998], [5.663, 5.964, 8.535], [4.306, 8.141, 6.37], [8.296, 1.01, 6.206], [8.885, 7.01, 11.978], [9.187, 0.528, 12.069], [8.242, 5.737, 7.53], [5.286, 4.387, 8.469], [8.907, 3.265, 11.444], [10.488, 8.053, 6.484], [6.395, 3.799, 7.459], [5.402, 2.262, 12.177], [2.153, 3.563, 5.75], [8.009, 4.634, 11.387], [1.324, 9.705, 9.46], [0.784, 6.938, 13.756], [8.825, 5.439, 6.044], [1.292, 8.135, 9.143], [3.838, 4.085, 7.807], [4.546, 1.33, 9.864], [0.616, 5.886, 12.524], [0.274, 1.742, 6.04], [8.225, 1.847, 11.843], [3.201, 3.114, 11.254], [6.728, 1.001, 6.537], [0.624, 3.317, 6.284], [4.618, 1.157, 13.069], [7.626, 6.899, 9.836], [9.798, 0.081, 10.676], [6.477, 1.127, 8.165], [5.615, 0.296, 9.293], [10.081, 3.428, 12.521], [5.433, 3.771, 9.943], [3.29, 0.576, 12.412], [6.797, 8.0, 7.554], [0.031, 4.192, 9.303], [1.538, 8.068, 5.966], [9.853, 0.628, 8.234], [2.889, 5.972, 6.295], [6.051, 10.086, 6.113], [1.686, 5.846, 11.293], [9.501, 3.107, 9.92], [4.785, 4.361, 5.39], [6.327, 10.069, 10.615], [1.25, 1.777, 9.86], [4.627, 2.656, 10.794], [0.347, 0.507, 9.527], [9.567, 6.902, 5.746], [9.794, 5.594, 9.675], [6.633, 9.594, 12.131], [8.636, 6.038, 10.747], [9.976, 4.324, 5.714], [4.895, 9.647, 8.434], [7.15, 6.618, 8.347], [6.222, 2.207, 5.553], [1.365, 4.453, 10.3], [1.37, 7.168, 10.422], [7.487, 4.775, 5.281], [0.604, 3.731, 7.838], [3.409, 4.463, 6.273], [5.507, 8.925, 7.116], [6.265, 3.812, 5.839], [5.54, 4.069, 18.367], [5.347, 4.918, 16.808], [0.049, 7.833, 8.136], [10.417, 0.766, 13.106], [2.859, 7.511, 6.734], [3.197, 2.064, 17.39], [9.984, 9.557, 6.135], [8.174, 9.847, 12.536], [9.77, 0.587, 6.627], [8.887, 3.557, 20.381], [1.894, 8.808, 20.388], [7.138, 10.222, 20.867], [3.638, 1.162, 22.396], [0.444, 4.826, 18.731], [0.294, 2.633, 14.191], [2.017, 8.704, 18.31], [5.389, 2.309, 21.969], [4.752, 6.996, 15.398], [3.568, 9.592, 14.57], [3.643, 8.853, 22.347], [5.399, 8.783, 14.736], [7.547, 8.288, 15.026], [1.891, 6.086, 20.579], [7.14, 6.412, 22.391], [7.03, 10.009, 18.84], [7.139, 4.972, 20.865], [1.89, 3.558, 20.384], [5.216, 9.942, 16.45], [5.393, 3.555, 20.382], [3.639, 10.221, 20.87], [6.834, 7.773, 17.7], [8.889, 8.806, 20.385], [0.104, 0.616, 16.686], [0.141, 6.412, 22.393], [5.388, 0.834, 20.581], [7.14, 1.163, 22.391], [1.239, 8.389, 13.321], [7.388, 5.964, 16.985], [2.178, 3.496, 14.15], [8.889, 2.309, 21.966], [3.641, 3.604, 22.341], [1.569, 7.053, 17.206], [1.892, 7.557, 21.971], [1.89, 0.836, 20.58], [0.139, 1.164, 22.394], [3.642, 6.41, 22.392], [2.14, 4.584, 16.663], [3.884, 7.522, 18.121], [3.907, 4.53, 18.699], [0.14, 10.223, 20.869], [3.64, 4.972, 20.865], [8.695, 9.089, 18.109], [7.024, 5.607, 14.986], [3.469, 6.162, 16.762], [1.985, 3.315, 18.291], [0.339, 2.21, 18.076], [6.532, 2.772, 18.088], [1.922, 9.967, 16.829], [5.39, 7.558, 21.967], [1.89, 2.309, 21.969], [0.139, 8.854, 22.344], [5.374, 9.017, 18.282], [3.613, 9.993, 18.781], [8.755, 4.422, 17.171], [8.89, 0.833, 20.579], [0.042, 5.587, 16.953], [5.388, 8.806, 20.382], [3.448, 0.588, 16.098], [4.298, 1.864, 14.538], [5.39, 6.084, 20.576], [8.775, 0.734, 17.749], [7.137, 8.855, 22.341], [9.625, 1.989, 15.646], [7.14, 3.606, 22.343], [2.11, 6.16, 14.566], [0.137, 3.605, 22.34], [0.14, 4.973, 20.866], [8.89, 7.558, 21.97], [8.891, 6.085, 20.579], [0.149, 9.637, 18.71], [8.596, 2.652, 18.154], [3.685, 3.317, 14.293], [1.853, 10.213, 13.439], [9.085, 8.308, 15.344], [5.769, -0.025, 13.287], [3.276, 5.553, 13.474], [0.133, 4.49, 15.239], [1.673, 4.642, 15.069], [6.204, 8.136, 12.766], [1.96, 2.914, 10.51], [4.358, 4.708, 14.27], [9.157, 7.032, 17.353], [9.616, 9.39, 16.249], [6.753, 5.139, 18.789], [7.824, 6.894, 13.585], [1.565, 1.055, 15.061], [5.489, 5.347, 15.12], [9.88, 7.095, 14.641]]}, "run_times": ["melt and quench of 2 cells with the learned potential PET-MAD, 64 runs (161 atoms): 1,920 to 4,810 s each on 4 vCPUs (AMD EPYC, Intel Xeon).", "r²SCAN relaxation, 128 runs (161 atoms): 111 to 1,269 s each on 16 vCPUs (AMD EPYC, Intel Xeon).", "HSE06 single point, 4 runs (161 atoms): 605 to 812 s each on 16 vCPUs (AMD EPYC, Intel Xeon)."]}